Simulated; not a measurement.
{"formula": "TlCu(SO4)(OH)", "space_group": "P2_1/m", "property": "electronic permittivity and Born charges", "method": {"name": "HSE06 perturbation theory, with the ions held, on the structure from r²SCAN+rVV10, in its magnetic order and averaged over that order's domains", "program": "dft", "known_error": "In our tests of HSE06 on 15 magnetic insulators, beside four in which it gave no value or didn't finish, the electronic permittivity was typically 6% from the measured one, and no crystal's mean error was much over 10%, except in two compounds of Eu, whose values were 20 and 51% too high, but no tested crystal was molecular or hydrogen-bonded or was made of layers or chains."}, "notes": ["The indices and the reflectance, at normal incidence, hold well below the gap and above the vibrations, and the polarisability is by Clausius and Mossotti's relation. A single permittivity is a mean over directions, and the single index and the reflectance follow from the mean electronic permittivity. The principal indices are listed lowest first, and the birefringence is their spread.", "Tensors have x along a and y in the plane of a and b, and a Born tensor is that of the atom at its site's listed position, with a row for each direction of the field. An element's sites are numbered in the structure's order.", "The structure's stability wasn't tested in HSE06.", "The values leave out spin–orbit coupling.", "The remaining notes are on the crystal's structure and ground state.", "Without a U, the gap in r²SCAN+rVV10 of a compound with moments on an open d shell can be several times too narrow.", "r²SCAN+rVV10 can choose the wrong magnetic order, or give one to a crystal that really has none."], "values": {"electronic_permittivity": 3.3, "refractive_index": 1.82, "principal_refractive_indices": [1.762, 1.834, 1.852], "birefringence": 0.089, "reflectance_below_the_gap": 0.084, "electronic_polarisability_Å3_per_formula_unit": 11.7, "electronic_permittivity_tensor": [[3.12, 0, 0.06], [0, 3.43, 0], [0.06, 0, 3.35]], "born_charges_e": [{"site": "Tl", "mean": 1.83, "tensor": [[1.51, 0, 0.16], [0, 1.7, 0], [0.01, 0, 2.3]]}, {"site": "Cu", "mean": 2.1, "tensor": [[2.01, -0.27, -0.07], [0.14, 2.35, -0.09], [0.36, -0.04, 1.94]]}, {"site": "H", "mean": 0.5, "tensor": [[0.61, 0, -0.1], [0, 0.45, 0], [-0.03, 0, 0.43]]}, {"site": "S", "mean": 3.82, "tensor": [[3.78, 0, 0.25], [0, 3.62, 0], [0.01, 0, 4.04]]}, {"site": "O1", "mean": -1.44, "tensor": [[-1.04, 0, 0.09], [0, -1.41, 0], [-0.12, 0, -1.88]]}, {"site": "O2", "mean": -1.68, "tensor": [[-1.6, 0, 0.46], [0, -1.35, 0], [0.67, 0, -2.08]]}, {"site": "O3", "mean": -1.78, "tensor": [[-1.87, 0, -0.93], [0, -1.31, 0], [-0.94, 0, -2.15]]}, {"site": "O4", "mean": -1.67, "tensor": [[-1.7, -0.71, 0.07], [-0.75, -2.02, 0.04], [0.02, -0.04, -1.3]]}]}, "structure": {"cell": {"a": 4.442, "b": 5.809, "c": 8.77, "beta": 95.22}, "sites": [["Tl", "2e", 0.114, 0.25, 0.3963], ["Cu", "2a", 0, 0, 0], ["H", "2e", 0.4086, 0.25, 0.1072], ["S", "2e", 0.4864, 0.25, 0.7747], ["O", "2e", 0.1902, 0.25, 0.109], ["O", "2e", 0.6579, 0.25, 0.6396], ["O", "2e", 0.7094, 0.25, 0.9206], ["O", "4f", 0.3039, 0.0396, 0.783]], "relaxed_in": "r²SCAN+rVV10", "starting_structure": "a measured one from the Crystallography Open Database"}, "ground_state": {"method": "r²SCAN+rVV10", "program": "dft", "energy_above_hull_meV_per_atom": 0, "magnetic_order": "antiferromagnetic", "kind_of_order_is_decided_in_this_method": false}, "notes_on_the_results": {"notes": ["Light that passes straight through the layers has indices of 1.767 and 1.852, which differ by 0.085."]}, "run_times": {"this_property": ["HSE06 single point (36 atoms, 12 k-points, spin-polarised): 3.1 min on 16 vCPUs (Intel Xeon).", "HSE06 DFPT permittivity and Born charges with their ground state (36 atoms, 12 k-points, further k-points of its own for the field's response, spin-polarised): 11 min on 32 vCPUs (Intel Xeon).", "Together these used 6.7 vCPU-hours."]}}